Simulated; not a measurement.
{"formula": "In", "space_group": "I4/mmm", "property": "the elastic constants, and the bulk, shear and Young's moduli", "method": {"name": "small strains, starting from the crystal as relaxed in revTPSS", "program": "VASP 6.6.1", "run_in": "revTPSS", "as_run": ["VASP strained the relaxed crystal, in revTPSS."], "in_general": "The cell is strained slightly along each independent direction, its atoms are relaxed, and the elastic constants are read from the stresses, in the ground state's own method and magnetic order. The moduli are Hill's means for a dense polycrystal at 0 K. They say how a perfect crystal gives at first, and nothing of when it yields or breaks. Our DFT code, VASP or ABINIT gives the forces and stresses, and our own scripts fit the constants to them. Outside our DFT code they also relax the atoms, and they correct VASP's stress for its cutoff."}, "notes": ["VASP strained the relaxed crystal, in revTPSS."], "structure": {"cell": {"a": 3.171, "c": 4.994}, "sites": [["In", "2a", 0, 0, 0]], "relaxed_in": "revTPSS", "starting_structure": "a measured one from the Crystallography Open Database"}, "values": {"bulk_modulus_in_GPa": 47, "shear_modulus_in_GPa": 10, "Young's_modulus_in_GPa": 29}, "notes_on_the_results": {"notes": ["Elastic constants in GPa (atoms relaxed under strains of about 2%, x along a and y in the plane of a and b): C₁₁ = 73.7, C₁₂ = 28.0, C₁₃ = 41.2, C₃₃ = 56.3, C₄₄ = 9.1, C₆₆ = 6.8.", "A polycrystal, by Hill's mean: bulk modulus 47.2 GPa, shear modulus 10.3 GPa, Young's modulus 28.8 GPa, Poisson's ratio 0.40."]}, "run_times": {"this_calculation": ["The learned potential PET-OMat, finite-difference Hessian to precondition DFT's relaxation, 4 runs (1 atom): 1 to 2 s each on 4 vCPUs (Intel Xeon), summing to 5 s.", "VASP, revTPSS relaxation in a fixed cell for the elastic constants, 4 runs (1 atom, 26×26×26 k-mesh, 1 step): 3.1 to 11 min each on 16 vCPUs, summing to 25 min.", "Together these used 6.6 vCPU-hours."]}}